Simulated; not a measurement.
{"formula": "Sc4Ir3Pd", "space_group": "P4/mmm", "property": "relaxed structure and formation energy", "method": {"name": "r²SCAN", "program": "our DFT code", "known_error": "On alloys and other crystals with few anions or none in our tests, it missed measured formation enthalpies by 0.05 eV per atom and volumes by 1.5% on average. Its competing phases and elements may have used any of our builds. Put on one zero, their energies agreed within 0.13 meV per atom in nine of ten, but about one magnetic run in fifty ended in another state."}, "notes": ["A learned potential took the relaxation's first steps, and DFT finished it. No distortion of lower symmetry was looked for, except any that an order of spins or orbitals brings, so the crystal may be unstable against one.", "The values with spin–orbit coupling rest on a further run, with no atom moved. All the others leave it out. In our tests on six compounds, our DFT code and VASP differed by 0.01 eV per atom on average in the coupling's effect on the formation energy.", "The hull is built from a list of measured and predicted phases of these elements, in the same method. Most of those were relaxed by a learned potential and then loosely by DFT, which in a few left the potential's cell as it was.", "In our tests the cohesive energies of 22 transition metals missed by 0.4 eV per atom on average, and a compound carries its elements' errors in proportion.", "The states at the Fermi level are averaged over about 0.1 eV.", "A label such as Sc1 counts that element's sites, in the structure's order.", "The formation energy is relative to hcp Sc (ferromagnetic in r²SCAN, unlike the real metal; the moments lower that metal by about 40 meV per Sc atom), fcc Ir and fcc Pd (ferromagnetic in r²SCAN, unlike the real metal; the moments lower that metal by about 10 meV per Pd atom).", "Our list of phases has no other structure of this formula, so none was compared."], "structure": {"cell": {"a": 3.157, "c": 13.561}, "sites": [["Sc", "2g", 0, 0, 0.1222], ["Sc", "2g", 0, 0, 0.3677], ["Ir", "1c", 0.5, 0.5, 0], ["Ir", "2h", 0.5, 0.5, 0.2474], ["Pd", "1d", 0.5, 0.5, 0.5]], "relaxed_in": "r²SCAN", "before_relaxation": {"source": "a guess, made by putting other elements into another crystal's structure, and relaxing or resizing it with learned potentials", "space_group": "P4/mmm", "cell": {"a": 3.183, "c": 13.357}, "sites": [["Sc", "2g", 0, 0, 0.1229], ["Sc", "2g", 0, 0, 0.3697], ["Ir", "1c", 0.5, 0.5, 0], ["Ir", "2h", 0.5, 0.5, 0.2493], ["Pd", "1d", 0.5, 0.5, 0.5]]}}, "values": {"formation_energy_eV_per_atom": -1.076, "energy_above_hull_meV_per_atom": 5, "cohesive_energy_eV_per_atom": 6.27, "band_gap_eV": 0.0, "states_at_fermi_level_per_eV_per_atom": 0.3, "unenhanced_sommerfeld_coefficient_mJ_per_K2_per_mol_of_atoms": 0.7, "density_g_per_cm3": 10.6, "volume_Å3_per_atom": 16.9, "magnetic_order": "none", "formation_energy_with_spin_orbit_eV_per_atom": -1.06, "band_gap_with_spin_orbit_eV": 0.0, "states_at_fermi_level_with_spin_orbit_per_eV_per_atom": 0.32, "dimensions_of_bonding": 3, "is_polar": false, "nearest_neighbours_Å": {"Sc–Ir": 2.77, "Sc–Pd": 2.86}, "neighbours": {"Sc1": "8 Ir (4 at 2.78 and 4 at 2.80 Å) and 6 Sc (4 at 3.16, 1 at 3.32 and 1 at 3.33 Å)", "Sc2": "4 Ir at 2.77 Å, 4 Pd at 2.86 Å and 6 Sc (4 at 3.16, 1 at 3.33 and 1 at 3.59 Å)", "Ir1": "8 Sc at 2.78 Å and 4 Ir at 3.16 Å", "Ir2": "8 Sc (4 at 2.77 and 4 at 2.80 Å) and 4 Ir at 3.16 Å", "Pd": "8 Sc at 2.86 Å and 4 Pd at 3.16 Å"}, "shortest_distances_of_other_pairs_Å": {"Ir–Pd": 3.43}, "lowest_mixture_of_other_formulas": [{"formula": "Sc2IrPd", "space_group": "Fm-3m", "share_of_atoms": 0.5, "formation_energy_eV_per_atom": -1.041, "structure_is_from": "the Materials Project"}, {"formula": "ScIr", "space_group": "Pm-3m", "share_of_atoms": 0.5, "formation_energy_eV_per_atom": -1.122, "structure_is_from": "the Materials Project"}], "energy_above_that_mixture_meV_per_atom": 5}, "notes_on_the_results": {"notes": ["The relaxed crystal is itself among the listed phases, one built by analogy with a form of Sc₄PdCu₃.", "No lower state came from starting with parallel spins."]}, "run_times": {"relaxation_and_ground_state": ["The learned potential PET-MAD, first guess at the structure, which DFT may not use (8 atoms): 14 s on 4 vCPUs (AMD EPYC).", "Our DFT code, r²SCAN single point, 5 runs (8 atoms): from 8 s (256 k-points, light settings) to 16 s (676 k-points) on 4 vCPUs (AMD EPYC), summing to 59 s.", "Our DFT code, r²SCAN relaxation (8 atoms, 256 k-points, 6 steps): 20 s on 4 vCPUs (AMD EPYC).", "Our DFT code, r²SCAN single point with band energies (8 atoms, 324 k-points, bands at 175 k-points): 21 s on 4 vCPUs (AMD EPYC).", "Our DFT code, r²SCAN single point with density of states (8 atoms, 243 k-points, 1,944-point k-mesh for the density of states): 16 s on 4 vCPUs (AMD EPYC).", "Our DFT code, r²SCAN+SOC single point with density of states (8 atoms, 243 k-points, 1,944-point k-mesh for the density of states): 22 s on 16 vCPUs (AMD EPYC).", "Together these used 15 vCPU-minutes."]}}